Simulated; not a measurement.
{"material": "amorphous Hf₅₅Si₄₅ oxide", "nominal_atomic_percent": {"Hf": 18.33, "O": 66.67, "Si": 15.0}, "how_its_cells_were_made": "The learned potential PET-MAD-S 1.6 cooled 6 melts of about 100 atoms (starting temperature 4100 to 4500 K) at 90 to 99 K/ps, with its pressure corrected to DFT's, to 45% of their starting temperature, and then to 300 K in a few ps. VASP, in r²SCAN+rVV10 without spin, then relaxed each glass's atoms and volume at 0 K. Springs kept the hot anions from pairing. So fast a quench leaves more disorder than a real glass has, and the composition may really crystallise or unmix.", "cell": "Number 3 of 6. One cell's values scatter about the glass's.", "atoms_in_the_cell": {"Hf": 19, "O": 68, "Si": 15}, "structure": {"method": "A learned potential's quench, last relaxed in r²SCAN+rVV10 by our DFT code.", "cubic_cell_side_angstrom": 11.121, "positions_angstrom": {"Hf": [[4.28, 10.5, 0.18], [9.32, 0.6, 5.42], [2.74, 7.24, 0.74], [1.48, 1.42, 10.28], [0.96, 8.67, 9.37], [9.06, 6.31, 10.68], [6.98, 3.3, 7.57], [3.59, 4.41, 10.93], [1.83, 4.58, 2.4], [11.11, 1.66, 2.59], [10.16, 2.43, 8.0], [9.17, 3.87, 5.11], [1.31, 5.19, 8.91], [3.52, 6.32, 5.44], [4.92, 2.41, 2.13], [1.26, 3.74, 5.64], [8.43, 6.77, 6.9], [7.1, 3.58, 10.75], [6.1, 7.45, 0.17]], "O": [[4.42, 6.34, 10.66], [5.94, 10.42, 10.3], [4.3, 0.62, 1.63], [2.94, 2.85, 6.05], [3.37, 5.4, 8.76], [7.85, 8.39, 11.05], [4.84, 7.33, 4.39], [10.81, 5.21, 5.3], [4.65, 4.85, 5.86], [1.35, 8.94, 0.37], [0.9, 0.37, 1.23], [10.27, 7.42, 6.49], [4.05, 7.43, 7.28], [8.47, 2.26, 4.1], [6.16, 0.16, 5.34], [0.24, 10.72, 9.67], [0.26, 3.53, 1.25], [8.51, 2.23, 6.6], [4.29, 8.62, 0.81], [9.28, 1.63, 1.8], [1.7, 5.83, 6.62], [2.98, 3.17, 1.55], [5.18, 3.39, 0.35], [1.21, 9.67, 7.61], [1.86, 5.7, 10.93], [8.16, 10.37, 6.62], [1.18, 1.4, 8.26], [6.1, 9.39, 3.42], [10.71, 5.04, 10.17], [7.64, 7.26, 3.99], [8.94, 4.18, 0.37], [4.63, 2.93, 3.98], [6.0, 3.97, 9.1], [2.93, 0.14, 10.16], [1.27, 6.77, 2.29], [3.49, 5.6, 1.7], [8.4, 10.61, 4.03], [2.41, 5.05, 4.29], [7.16, 1.58, 10.68], [1.29, 7.52, 4.83], [8.84, 5.01, 3.54], [0.92, 3.13, 3.66], [7.98, 4.84, 6.43], [10.66, 2.36, 10.16], [9.1, 6.73, 1.53], [8.51, 6.51, 8.73], [10.84, 0.55, 4.11], [5.51, 9.82, 7.38], [10.12, 8.26, 10.1], [2.88, 7.97, 9.68], [8.53, 3.22, 8.94], [2.22, 3.25, 9.97], [8.52, 10.58, 9.84], [5.5, 7.72, 9.08], [10.17, 7.37, 3.71], [0.33, 3.91, 7.7], [0.69, 9.28, 2.8], [6.07, 7.1, 2.06], [5.58, 2.52, 6.43], [6.75, 0.79, 8.19], [10.67, 2.61, 5.8], [6.97, 3.08, 1.92], [7.1, 5.77, 10.9], [6.7, 7.63, 6.65], [0.61, 6.94, 8.61], [6.66, 0.85, 2.81], [9.95, 9.88, 0.95], [10.32, 0.4, 7.28]], "Si": [[0.55, 7.77, 3.35], [6.14, 7.76, 3.52], [3.98, 6.9, 9.06], [8.87, 6.57, 3.1], [0.41, 9.9, 1.31], [0.38, 6.59, 5.9], [0.51, 11.04, 8.06], [5.5, 8.23, 7.5], [6.67, 10.86, 6.85], [7.11, 0.29, 9.75], [4.44, 3.23, 5.56], [6.82, 10.74, 3.93], [7.9, 1.95, 2.58], [9.12, 9.38, 10.75], [10.42, 3.7, 11.07]]}}, "density": {"method": "The volume that VASP's r²SCAN+rVV10 gave after the learned potential's quench.", "known_error": "It was 4% from the measured density (root mean square) in 45 oxide glasses and dense films.", "g_per_cm3": 5.92}, "thermal_conductivity": {"method": "Calculated by the harmonic theory of Allen and Feldman, in r²SCAN+rVV10 without spin, by our plane-wave PAW DFT code. That relaxed the cell's atoms again at its volume, to 0.003 eV/Å, and found its force constants by perturbation theory, at 500 eV and Γ. They were interpolated to 4×4×4 wavevectors, with the long-ranged forces of the Born charges. A mode's diffusivity sums its couplings to the others by the heat flux, and we gave that sum's delta function a Gaussian's standard deviation of 1.3 meV, which is four spacings of the lower half of the modes. The modes have Bose–Einstein statistics, and the structure is frozen at every temperature. Anharmonicity, the long free paths of sound waves, any electrons' heat and a film's interfaces are left out.", "known_error": "It usually reads low, and it failed its check on films. For about 55 bulk oxide glasses at room temperature, it gave a median 0.8 of the measured value, and 0.65 to 1.1 for eight in ten. About a quarter of those were measured as diffusivities, which we multiplied by our own heat capacities. For 19 oxide and nitride films the median was 0.8 too, but that range was 0.5 to 1.6, and it predicted the changes between one laboratory's films no better than assuming none. In–Zn and In–Ga–Zn oxides read 0.45 to 0.75, and no oxide of Hf or Zr could be checked. Other temperatures are nearly unchecked, and the cold values can be much lower still, as Si₃N₄'s was at 100 K.", "at_300_k_w_per_m_k": 0.584, "along_x_y_and_z_at_300_k_w_per_m_k": [0.578, 0.557, 0.616], "by_temperature_w_per_m_k": {"100 K": 0.297, "150 K": 0.402, "200 K": 0.481, "250 K": 0.539, "300 K": 0.584, "400 K": 0.644, "500 K": 0.681, "600 K": 0.705}}, "dielectric_response": {"method": "Perturbation theory in r²SCAN+rVV10 by our DFT code, on a shifted 2×2×2 mesh, with the ions' part from the harmonic modes at Γ. One soft mode can dominate that part in a cell.", "known_error": "These weren't themselves checked against measurements. In 356 oxide cells both constants were a median 2% above those of a method in VASP, whose static constant erred by about 25% against measured oxides. That one was 1.6 to 1.8 times too high for five of nine films with much La or Zr, and only 0.4 to 0.6 of the four highest measured constants, those of Nb₂O₅, SrTa₂O₆, LaLuO₃ and a bismuth borate.", "electronic_dielectric_constant": 3.2, "static_dielectric_constant": 9.78, "mean_born_charges_e": {"Hf": 4.56, "O": -2.04, "Si": 3.45}}, "run_times": ["r²SCAN+rVV10 relaxation, perturbation theory with a field and Allen–Feldman sums in our DFT code (102 atoms): 816 s on 16 vCPUs (AMD EPYC)."]}